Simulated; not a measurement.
{"formula": "TlAg2RuCl6", "space_group": "R-3", "property": "refractive index and optical absorption", "method": {"name": "r²SCAN+rVV10 by independent particles, moved to HSE06's gap, without excitons, local fields, phonons or spin–orbit coupling", "program": "dft", "known_error": "We have no test on magnets, and in our tests on 54 other crystals with direct gaps over 1.2 eV, it missed the refractive index measured below the gap by 3% on average."}, "notes": ["Spin–orbit coupling, which is left out, may change the gap and this spectrum.", "The onsets share the error of HSE06's gap. In our one test on a magnet of a 4d or 5d metal HSE06's gap was about 2 eV wider than the measured one, and in 44 magnetic insulators of 3d metals it missed by 0.7 eV on average.", "The remaining notes are on the crystal's structure and ground state.", "Without a U, the gap in r²SCAN+rVV10 of a compound with moments on an open d shell can be several times too narrow.", "The magnetic orders were compared without spin–orbit coupling, which is strong on Ru, and can change which is lowest.", "r²SCAN+rVV10 can choose the wrong magnetic order, or give one to a crystal that really has none."], "caution": "Some of these results are doubtful; see the notes after them.", "structure": {"cell": {"a": 6.676, "c": 20.03}, "sites": [["Tl", "3a", 0, 0, 0], ["Ag", "6c", 0, 0, 0.1615], ["Ru", "3b", 0, 0, 0.5], ["Cl", "18f", -0.0219, 0.2789, 0.5679]], "relaxed_in": "r²SCAN+rVV10", "starting_structure": "a calculated one from the Alexandria database"}, "values": {"refractive_index_at_long_wavelengths": 2.07, "electronic_permittivity": 4.28, "refractive_index_at_589_nm": 2.03, "refractive_index_at_589_nm_by_polarisation": {"across c": 2.02, "along c": 2.09}, "birefringence_at_long_wavelengths": 0.083, "birefringence_at_589_nm": 0.407, "abbe_number": null, "onset_of_direct_absorption_at_1_per_μm_eV": 1.93, "onset_above_band_gap_eV": 0.11, "onset_of_direct_absorption_at_10_per_μm_eV": 2.63, "direct_absorption_at_589_nm_per_μm": 8.0, "efficiency_of_an_ideal_solar_cell_0.5_μm_thick_by_direct_absorption_percent": 21.6}, "ground_state": {"method": "r²SCAN+rVV10", "program": "dft", "energy_above_hull_meV_per_atom": 60, "magnetic_order": "antiferromagnetic"}, "notes_on_the_results": {"notes": ["Every transition is moved up by 1.38 eV, which makes the least direct gap 1.88 eV, as in HSE06. The band gap in HSE06 is 1.82 eV, and without phonons nothing is absorbed between the two.", "The transition across r²SCAN+rVV10's least direct gap is forbidden or nearly so: its Kane energy 2|p|²/m is under 0.01 eV. The first transition at that point whose mean Kane energy is 1 eV or more lies 2.98 eV higher.", "Some polarisation reaches 1 per μm at 1.90 eV, and at 2.02 eV all of them do, a spread of 0.12 eV. By axis, it is first reached at 1.92 eV across c and 2.02 eV along c.", "Up to 9 eV, the mean ε₂, smoothed by 0.1 eV, has peaks of 0.89 at 2.1 eV, 1.4 at 2.7 eV, 5.4 at 6.5 eV and 4.6 at 8.0 eV.", "Light of 589 nm lies above the direct gap, so the index there is the real part of a complex one, which we haven't tested and which can change fast with the wavelength. The mean index doesn't rise from 656 nm to 486, where it is 2.29 and 2.26, so it has no Abbe number.", "Sunlight (AM1.5G) offers 19.2 mA/cm² above the band gap of 1.82 eV, of which a film 500 nm thick on a mirror, with no reflection at its front, absorbs 15.5 by direct transitions. With only the radiative loss of a perfect absorber with that gap, a film's efficiency would be 21.6%. That is as uncertain as the absorption near the edge.", "The shift exceeds the gap that it corrects, so the strength of the absorption near the edge is uncertain. Where that absorption is strong, the index is uncertain too, even at long wavelengths. In a magnet one shift for all transitions is crude, and those within an ion's own shell, which colour many such crystals, are missing. With Tl, spin–orbit coupling could lower the edge by anything from almost nothing to about 1.2 eV, and no value from this spectrum is corrected for that. If p, d or f levels of Tl form a band edge, spin–orbit coupling mixes them, which can brighten a weak or forbidden transition, though not one that parity forbids, and can shrink the spread between polarisations.", "The order of its spins splits polarisations that the given structure makes alike, so the spread of the onsets is unsure, and the birefringence may owe something to that order."]}, "run_times": {"this_property": ["HSE06 single point with band energies (20 atoms, 18 k-points, bands at 6 k-points, spin-polarised): 2.0 min on 32 vCPUs (Intel Xeon).", "r²SCAN+rVV10 single point with independent-particle optics (20 atoms, 100 k-points, 212 bands, k·p interpolation between the k-points, spin-polarised): 87 s on 16 vCPUs (AMD EPYC).", "r²SCAN+rVV10 single point with independent-particle optics (20 atoms, 100 k-points, 1 k-point for the optics, 41 empty bands, spin-polarised): 62 s on 16 vCPUs (AMD EPYC).", "Together these used 1.7 vCPU-hours."]}}